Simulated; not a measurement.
{"formula": "TaNiB", "space_group": "Pnma", "property": "orbital make-up of the electronic states", "method": {"name": "r²SCAN, with Löwdin's projections of the states", "program": "our DFT code", "known_error": "In our tests on 61 crystals, our DFT code and VASP agreed within 0.05 eV on a centre and 1 point on a share nine times in ten, but another choice of orbitals often changes a share by 10 to 60% of itself, and typically moves a centre by 0.1 eV, or by 0.3 for an early metal's d and 0.7 for a metal's p."}, "notes": ["Our DFT code projects the states on free atoms' orbitals, made orthogonal by Löwdin's method, and our own script averages over energy, so counts and shares are approximate.", "A shell's centre is the mean energy of the middle 80% of its filled states, over all its element's atoms, and its marks are the means around their 10% and 90% points. Its count includes its share of the bonds, so a formally empty shell has one too.", "Energies are from the Fermi level, and states are counted down to −12 eV, or −17 for Ta 5d and B 2p. A shell may have gaps between its marks, so its centre is a mean and needn't be a level. Weight in a distant band can pull a mark far out, and the centre too.", "Densities of states are of both spins, and are converged to about 5%, except beside narrow peaks and in dips. Those at the Fermi level are averaged over about 0.1 eV, so beside a steep edge they take in its tail.", "The rest of the states lies in shells that aren't named, such as most elements' outer s, or in no orbital, as between the atoms. Most metals' empty p shells aren't projected on, so their neighbours' counts and shares take in part of that weight.", "These states are calculated without spin–orbit coupling, which would split Ta 5d."], "values": {"filled_shells": {"Ta 5d": {"electrons_per_atom": 4.0, "centre_eV": -3.32, "lower_mark_eV": -7.4, "upper_mark_eV": -0.8}, "Ni 3d": {"electrons_per_atom": 8.7, "centre_eV": -2.83, "lower_mark_eV": -4.7, "upper_mark_eV": -1.1}, "B 2p": {"electrons_per_atom": 2.8, "centre_eV": -3.95, "lower_mark_eV": -6.6, "upper_mark_eV": -1.2}}, "states_at_the_fermi_level_per_eV_per_atom": 0.077, "mean_states_per_eV_per_atom_in_ranges_from_the_fermi_level": {"−1.5 to 0 eV": 0.6, "−0.3 to 0 eV": 0.18, "0 to 0.3 eV": 0.24, "0 to 1.5 eV": 0.43}, "shares_at_the_fermi_level_percent": {"Ta 5d": 47, "Ni 3d": 35, "B 2p": 16, "the rest": 3}, "states_at_the_fermi_level_per_eV_per_atom_of_its_element": {"Ta 5d": 0.11, "Ni 3d": 0.08, "B 2p": 0.036}}, "structure": {"cell": {"a": 5.826, "b": 3.305, "c": 6.756}, "sites": [["Ta", "4c", 0.0291, 0.25, 0.1787], ["Ni", "4c", 0.1411, 0.25, 0.5569], ["B", "4c", 0.2614, 0.25, 0.8756]], "relaxed_in": "r²SCAN", "starting_structure": "a calculated one from the Open Quantum Materials Database"}, "ground_state": {"method": "r²SCAN", "program": "our DFT code", "energy_above_hull_meV_per_atom": 0, "magnetic_order": "none"}, "notes_on_the_results": {"notes": ["Within 1.5 eV of the Fermi level the density of states, per eV and atom and averaged over about 0.1 eV, is highest (0.91) at −0.95 eV. Within 1.5 eV of the Fermi level it is lowest (0.074) at −0.05 eV."]}, "run_times": {"this_property": ["Our DFT code, r²SCAN single point with density of states (12 atoms, 396 k-points, 2,200-point k-mesh for the density of states): 25 s on 16 vCPUs (AMD EPYC)."]}}